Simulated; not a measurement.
{"formula": "Ag2InAlSe4", "space_group": "I-4", "property": "point defect", "of": {"defect": "interstitial H"}, "method": {"name": "r²SCAN+rVV10 supercell at one k-point, searched from several starting structures in PBEsol, corrected for its size, and set against HSE06's band edges", "program": "VASP 6.6.1, with our DFT code for the band edges and the permittivity, and pydefect 0.10.1 for the correction", "known_error": "Hydrogen's levels were 0.07 eV from measured ones on average in eight semiconductors; formation energies were 0.5 eV off for Schottky and Frenkel pairs, nearly all in halides, and a like calculation of neutral oxygen vacancies was 0.8 eV off."}, "notes": ["Charges from +1 to −1 were calculated, in a supercell of 48 atoms whose images lie 11.1 Å apart. There, at one mean-value k-point, away from Γ, VASP relaxed ten defect structures with PBEsol, and then, with r²SCAN+rVV10, the best at each charge that the defect held. A relaxation stops, often at its first step in the second functional, once it is predicted to gain under 4 meV more in the first or 8 meV in the second, and that gain is counted. One that runs out of steps may have up to 50 meV left. The size correction (after Kumagai and Oba) uses a static permittivity of 9.6 to 9.7 by axis.", "H₂ is taken as no richer than at 1000 K and 1 bar, and all else is at 0 K.", "Only its likeliest places were calculated, so a lower one may have been missed. Only the nearest neighbours are listed, so longer bonds may be left out.", "The remaining notes are on the crystal's structure and ground state.", "r²SCAN+rVV10 puts Cu's and Ag's filled d levels too high, so such a compound's gap is typically 0.6 to 1.1 eV too narrow, and can close."], "structure": {"cell": {"a": 6.051, "c": 11.316}, "sites": [["Ag", "2a", 0, 0, 0], ["Ag", "2c", 0, 0.5, 0.25], ["In", "2b", 0, 0, 0.5], ["Al", "2d", 0, 0.5, 0.75], ["Se", "8g", 0.2292, 0.2652, 0.632]], "relaxed_in": "r²SCAN+rVV10", "starting_structure": "a calculated one from the Materials Project"}, "values": {"host_band_gap_eV": 1.61, "stable_charges": [1, -1], "transition_levels": [{"charges": "+1/-1", "above_valence_band_eV": 1.26, "below_conduction_band_eV": 0.34}], "formation_energy_with_fermi_level_at_valence_band_top_eV": {"+1": 0.64, "-1": 3.17}, "formation_energy_with_fermi_level_in_mid_gap_eV": 1.45, "growth_for_these_energies": {"favours_the_defect": "most", "chemical_potentials_from_elements_at_0_K_eV": {"H": -0.71}, "in_equilibrium_with": ["H₂ gas at 1000 K and 1 bar"]}}, "ground_state": {"method": "r²SCAN+rVV10", "program": "our DFT code", "energy_above_hull_meV_per_atom": 1, "magnetic_order": "none"}, "notes_on_the_results": {"notes": ["Aligned by the mean electrostatic potential, HSE06's valence-band top lies 0.38 eV below r²SCAN+rVV10's, and its conduction-band bottom 0.21 eV above r²SCAN+rVV10's, whose gap is 1.01 eV with the supercell's settings. Unless it is said below, a deep level stays put while those edges move, so its depth changes by that edge's shift.", "The level (+1/−1) takes more than one electron at once (negative U), and there the charge 0 lies 0.32 eV higher by a hydrogen-like estimate.", "At a charge of +1, it has 1 Se at 1.53 Å. At a charge of −1, it has 1 Al at 1.70 Å and 1 In at 2.07 Å."]}, "run_times": {"this_property": ["Our DFT code, r²SCAN single point, 2 runs (8 atoms): 12 s (200 k-points) and 14 s (4×4×4 k-mesh) on 4 vCPUs.", "Our DFT code, r²SCAN single point with band energies, 3 runs (8 atoms): from 7 s (5×5×5 k-mesh, bands at 4 k-points) to 13 s (4×4×4 k-mesh, bands at 3 k-points) on 4 vCPUs, summing to 31 s.", "Our DFT code, HSE06 single point with band energies (8 atoms, 75 k-points, bands at 2 k-points): 43 s on 16 vCPUs (AMD EPYC).", "Our DFT code, r²SCAN DFPT Γ-point phonons, permittivity and Born charges with their ground state (8 atoms, 5×5×5 k-mesh, 8×8×8 k-mesh for the density and further k-points of its own for the field's response): 3.4 min on 4 vCPUs (AMD EPYC).", "pydefect, finite-size charge corrections, 13 runs: 2 s each on 4 vCPUs, summing to 26 s.", "Its runs, timed or not, include those on the perfect crystal, and any on an element, but not those behind its hull of competing phases."]}}